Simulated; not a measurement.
{"formula": "RbAg2Zn2Br7", "space_group": "R32", "property": "orbital make-up of the electronic states", "method": {"name": "r²SCAN+rVV10, with Löwdin's projections of the states", "program": "our DFT code", "known_error": "In our tests on 61 crystals, our DFT code and VASP agreed within 0.05 eV on a centre and 1 point on a share nine times in ten, but another choice of orbitals often changes a share by 10 to 60% of itself, and typically moves a centre by 0.1 eV, or by 0.3 for an early metal's d and 0.7 for a metal's p."}, "notes": ["Our DFT code projects the states on free atoms' orbitals, made orthogonal by Löwdin's method, and our own script averages over energy, so counts and shares are approximate.", "A shell's centre is the mean energy of the middle 80% of its filled states, over all its element's atoms, and its marks are the means around their 10% and 90% points. Its count includes its share of the bonds, so a formally empty shell has one too.", "In our tests against measurement (in arXiv:1505.05245 and arXiv:2007.11150), r²SCAN put the d states of Zn and Cd 1.6 to 3.2 eV too high.", "Energies are from the valence-band top, and states are counted down to −12 eV, or −17 for Rb 4p, Zn 3d and Br 4p. A shell may have gaps between its marks, so its centre is a mean and needn't be a level. Weight in a distant band can pull a mark far out, and the centre too.", "The shares of the highest filled and the lowest empty state are means over any states that are degenerate with them. Those within 0.3 eV can differ, since a flatter band nearby can outweigh that state.", "These states are calculated without spin–orbit coupling, which would split Br 4p and Rb 4p.", "The remaining notes are on the crystal's structure and ground state.", "r²SCAN+rVV10 puts Cu's and Ag's filled d levels too high, so such a compound's gap is typically 1 to 2 eV too narrow, and can close."], "caution": "Some of these results are doubtful; see the notes after them.", "values": {"filled_shells": {"Rb 4p": {"electrons_per_atom": 6.0, "centre_eV": -9.72, "lower_mark_eV": -9.8, "upper_mark_eV": -9.7}, "Ag 4d": {"electrons_per_atom": 9.9, "centre_eV": -1.9, "lower_mark_eV": -3.1, "upper_mark_eV": -0.5}, "Zn 3d": {"electrons_per_atom": 10.0, "centre_eV": -5.81, "lower_mark_eV": -6.0, "upper_mark_eV": -5.1}, "Br 4p": {"electrons_per_atom": 5.6, "centre_eV": -1.76, "lower_mark_eV": -3.8, "upper_mark_eV": -0.5}}, "shares_within_0.3_eV_of_the_valence_band_top_percent": {"Br 4p": 65, "Ag 4d": 32, "Zn 3d": 1, "the rest": 2}, "shares_within_0.3_eV_of_the_conduction_band_bottom_percent": {"Br 4p": 11, "Ag 4d": 1, "the rest": 88}, "shares_of_the_highest_filled_state_percent": {"Br 4p": 68, "Ag 4d": 29, "Zn 3d": 2, "the rest": 1}, "shares_of_the_lowest_empty_state_percent": {"Br 4p": 9, "Ag 4d": 1, "the rest": 91}}, "structure": {"cell": {"a": 7.154, "c": 33.818}, "sites": [["Rb", "3a", 0, 0, 0], ["Ag", "6c", 0, 0, 0.2542], ["Zn", "6c", 0, 0, 0.4282], ["Br", "3b", 0, 0, 0.5], ["Br", "18f", -0.0002, 0.3629, 0.2596]], "relaxed_in": "r²SCAN+rVV10", "starting_structure": "a calculated one from the Alexandria database"}, "ground_state": {"method": "r²SCAN+rVV10", "program": "our DFT code", "energy_above_hull_meV_per_atom": 144, "magnetic_order": "none"}, "repeats": [{"of": "the analysis of the shells", "report": ["Our own script projected VASP's r²SCAN+rVV10 states of our DFT code's structure on free atoms' orbitals, made orthogonal by Löwdin's method, so counts and shares are approximate.", "Filled states per atom, of the shells that this analysis covers, with their centre, and in brackets their mean energies around the 10% and the 90% mark: Rb 4p, 6.0 electrons at −9.72 eV (−9.75 to −9.70); Ag 4d, 9.9 electrons at −1.89 eV (−3.14 to −0.46); Zn 3d, 10.0 electrons at −5.82 eV (−6.00 to −5.18); Br 4p, 5.6 electrons at −1.76 eV (−3.82 to −0.47).", "Energies are from the valence-band top, and states are counted down to −12 eV, or −17 for Rb 4p, Zn 3d and Br 4p. A shell may have gaps between its marks, and a little weight in a distant band can pull either one far out.", "The highest energy at which Rb 4p holds most of the states is −9.70 eV, and the next band begins 3.60 eV above that."]}, {"of": "the analysis of the band edges", "report": ["Our own script projected VASP's r²SCAN+rVV10 states of our DFT code's structure on free atoms' orbitals, made orthogonal by Löwdin's method, so counts and shares are approximate.", "States within 0.3 eV of the valence-band top: 65% Br 4p, 32% Ag 4d and 1% Zn 3d. The highest filled state itself is 68% Br 4p, 29% Ag 4d and 2% Zn 3d.", "States within 0.3 eV of the conduction-band bottom: 11% Br 4p, 1% Ag 4d and 88% in other orbitals. The lowest empty state itself is 8% Br 4p, 1% Ag 4d and 91% in other orbitals.", "The analysis covers only Ag 4d, Zn 3d and Br 4p, so any other shell, such as the s of Rb, Ag and Zn, counts among the other orbitals, however large its part."]}], "notes_on_the_results": {"notes": ["The highest energy at which Rb 4p holds most of the states is −9.67 eV, and the next band begins 3.55 eV above that.", "The rest of the states lies in shells that aren't named, such as most elements' outer s, or in no orbital, as between the atoms. At the conduction-band bottom it is so large that the named shells are a poor description. Most metals' empty p shells aren't projected on, so their neighbours' counts and shares take in part of that weight."]}, "run_times": {"this_property": ["Our DFT code, r²SCAN+rVV10 single point with density of states (12 atoms, 4×4×4 k-mesh, 9×9×9 k-mesh for the density of states): 67 s on 16 vCPUs (Intel Xeon)."]}}